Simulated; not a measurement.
{"series": "Competing phases: rutile TiO₂ with 1 M for Ti and 1 interstitial Li in 16 formula units, in the lowest arrangement found, stress-free", "what_changes": "M", "about": "These values are gathered from the members' own records, and the series may have further members that aren't given here. A pair of members is compared in the methods that have both. The methods disagree on it if two put it in opposite orders, each by more than any stated margin, and it's otherwise too close to tell if one is within that margin. Signs are counted likewise. A percentage is null where the mean size is within the margin. Agreement between methods doesn't show that they're right.", "quantities": [{"quantity": "the anatase phase's energy over the rutile one's, in meV per formula unit", "methods_and_checks": ["DFT in VASP at 0 K, in small ordered cells, from structures that the learned potential PET-MAD proposed. Each functional has its own relaxations, but for HSE06, which is on the r²SCAN+rVV10 structures. Of the checks against measurements that bear on such cells, r²SCAN+rVV10 passed none and missed 1, as the members' records say. A doped cell is one arrangement in one shape of cell, either of which can decide the sign of a change. Every method here puts undoped anatase, brookite and α-PbO₂-type TiO₂ below rutile, though all three are measured to lie above it."], "members": [{"member": "Al", "r²SCAN+rVV10": -13.7, "PBEsol": -65.1, "LDA": -41.4, "HSE06": -98.4}, {"member": "Ga", "r²SCAN+rVV10": -7.8, "PBEsol": -60.9, "LDA": -36.7, "HSE06": -93.2}, {"member": "In", "r²SCAN+rVV10": -2.9, "PBEsol": -57.3, "LDA": -31.2, "HSE06": -89.4}, {"member": "La", "note": "The rutile cell is partly rebuilt, since its framework has 2 bonds that the ideal phase lacks. ", "r²SCAN+rVV10": -22.1, "PBEsol": -76.1, "LDA": -44.9, "HSE06": -118.7}, {"member": "Sc", "r²SCAN+rVV10": -22.6, "PBEsol": -76.6, "LDA": -51.4, "HSE06": -107.4}, {"member": "Y", "r²SCAN+rVV10": -15.0, "PBEsol": -70.3, "LDA": -42.9, "HSE06": -103.6}], "agreement": {"margin": 1.5, "all methods": {"on_each_member's_sign": {"agree": 6, "disagree": 0}, "on_each_pair's_order": {"agree": 13, "disagree": 1, "too_close_to_tell": 1}}, "PBEsol against r²SCAN+rVV10": {"on_each_member's_sign": {"agree": 6, "disagree": 0}, "on_each_pair's_order": {"agree": 13, "disagree": 0, "too_close_to_tell": 2}, "mean_difference": -53.7, "mean_absolute_difference_as_percent_of_the_mean_size": 383.1, "mean_absolute_difference_in_changes_between_members_as_percent_of_their_mean_size": 16.4}, "LDA against r²SCAN+rVV10": {"on_each_member's_sign": {"agree": 6, "disagree": 0}, "on_each_pair's_order": {"agree": 13, "disagree": 0, "too_close_to_tell": 2}, "mean_difference": -27.4, "mean_absolute_difference_as_percent_of_the_mean_size": 195.5, "mean_absolute_difference_in_changes_between_members_as_percent_of_their_mean_size": 24.0}, "HSE06 against r²SCAN+rVV10": {"on_each_member's_sign": {"agree": 6, "disagree": 0}, "on_each_pair's_order": {"agree": 13, "disagree": 0, "too_close_to_tell": 2}, "mean_difference": -87.8, "mean_absolute_difference_as_percent_of_the_mean_size": 626.2, "mean_absolute_difference_in_changes_between_members_as_percent_of_their_mean_size": 50.5}}}]}